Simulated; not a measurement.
{"formula": "Cs4BaU3S12", "space_group": "Im-3m", "property": "Bader charges", "method": {"name": "r²SCAN+rVV10, with Bader's analysis of the density", "program": "our DFT code", "known_error": "In our tests on over 100 crystals, our DFT code's and VASP's mean charges of an element differed by 0.01 e in the median, and by about 0.3 e at most, in perchlorates, where our DFT code's match a calculation with all the electrons."}, "notes": ["A Bader charge is not an oxidation state: in a salt it's usually smaller, and in an alloy it also counts how the atoms share the space.", "Our own script averages the atoms' charges, and gives any maximum of the density on a bond between two like atoms of a non-metal or metalloid to those atoms.", "The values leave out spin–orbit coupling.", "The remaining notes are on the crystal's structure and ground state.", "The ground state's two gaps alone don't show whether spin–orbit coupling has inverted the bands.", "With spin–orbit coupling a gap in r²SCAN+rVV10 is usually too narrow, unless the bands are inverted, so it needn't be nearer the real one than the gap without."], "caution": "The crystal's structure or ground state is in some doubt; see the notes after the results.", "structure": {"cell": {"a": 10.654}, "sites": [["Cs", "8c", 0.25, 0.25, 0.25], ["Ba", "2a", 0, 0, 0], ["U", "6b", 0, 0.5, 0.5], ["S", "12d", 0.25, 0, 0.5], ["S", "12e", 0.2747, 0, 0]], "relaxed_in": "r²SCAN+rVV10", "starting_structure": "a calculated one from the Alexandria database"}, "values": {"mean_charges_e": {"Cs": 0.83, "Ba": 1.45, "U": 2.18, "S": -0.94}, "mean_basin_volumes_Å3": {"Cs": 36.6, "Ba": 24.4, "U": 17.8, "S": 31.7}}, "ground_state": {"method": "r²SCAN+rVV10", "program": "our DFT code", "energy_above_hull_meV_per_atom": 63, "magnetic_order": "none"}, "notes_on_the_results": {"notes": ["The remaining notes are on the crystal's structure and ground state.", "At its size, the gap in r²SCAN+rVV10 is typically 20 to 40% too narrow, by our tests, and can be under half the real one."]}, "run_times": {"this_property": ["Our DFT code, r²SCAN+rVV10 single point with Bader charges (20 atoms, 4×4×4 k-mesh): 92 s on 4 vCPUs (Intel Xeon)."]}}